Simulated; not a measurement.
{"material": "amorphous Hf₀.₈Ga₀.₂O₁.₉ on GaN", "family": "amorphous insulators on GaN and silicon carbide", "design": {"channel": "GaN", "host": "Hf", "guest": "Ga", "share": 0.2, "nitrogen": 0}, "what": "one cell of amorphous Hf₀.₈Ga₀.₂O₁.₉", "formula": "Ga8Hf32O76", "method": "Quenched from the melt with the learned potential PET-MAD, which also gave the vibrations, and relaxed with its cell in r²SCAN (our DFT code). The gap with vibrations is from one snapshot, so its difference from the gap at rest is noisy. A gap is at Γ. It passes over one filled level for every 20 anions, and up to as many empty ones that are spread over fewer than ten atoms. The optical permittivity is from r²SCAN in VASP.", "check_against_measurements": {"summary": "Barriers for holes were compared with 18 photoemission values from three groups, mostly of simple oxides on GaN. A change of insulator within one group's values was 0.63 eV off, against 1.03 eV for predicting no change, but among the metal oxides alone it was hardly better than predicting no change. Barriers for electrons failed the same check (1.6 eV off, no better than no change), and oxynitrides, the interface's own dipole and the other properties are unchecked.", "properties": {"barrier for holes": {"bar": "missed, with an error in a change of 0.63 eV, where 0.5 was allowed and predicting no change gives 1.03", "least_change_taken_as_resolved": "0.65 eV"}}, "failed": {"barrier for electrons": "an error in a change of 1.63 eV, against a bar of 0.50 and 1.60 for predicting no change"}}, "known_limit": "Against 12 measured cases on GaN and SiC, ten of this method's conduction edges were within about 0.8 eV, as often high as low. MgO's was about 3 eV too low, and that of an oxide of Al and Ti 1.5 eV too high. So a change in the barrier for electrons between insulators was no better than predicting none.", "caveats": ["By our own rule, a cell is partly crystallised if its cations' strongest Bragg peak is over half a perfect crystal's. Glassy ones have 0.15 to 0.4 of it, and some lie between.", "The hybrid's gaps of these glasses can miss those of real films by about 2 eV either way. Silica's is 9.9 eV against a measured 8.9 (Afanas'ev and Stesmans, 2000), and MgO's barriers on GaN are 2.3 eV for holes and 0.1 for electrons, against a measured 1.2 and 2.8 (Supardan and colleagues, 2019)."], "quench_ps": 14.4, "partly_crystallised": false, "density_g_cm3": 8.601, "optical_permittivity_zz": 4.145, "gap_ev": {"r2scan": 4.17, "hse06": 5.249, "dielectric_dependent_pbe0": 5.913, "dielectric_dependent_pbe0_with_vibrations": 5.564}, "cations": {"Ga": {"anions_around": 4.5, "median_bond_angstrom": 1.897}, "Hf": {"anions_around": 6.531, "median_bond_angstrom": 2.118}}, "largest_force_left_ev_angstrom": 0.04, "structure_from_learned_potential": {"lattice_angstrom": [[11.312, 0.0, 0.0], [0.0, 11.312, 0.0], [0.0, 0.0, 11.312]], "sites_fractional": [["O", 0.6602, 0.5339, 0.0], ["Hf", 0.0309, 0.6014, 0.3394], ["O", 0.2311, 0.4671, 0.6006], ["Hf", 0.879, 0.2203, 0.9784], ["Hf", 0.1236, 0.6292, 0.6142], ["O", 0.4133, 0.104, 0.4622], ["O", 0.7468, 0.114, 0.7893], ["Hf", 0.5129, 0.6438, 0.4431], ["Ga", 0.2205, 0.6091, 0.8588], ["O", 0.5196, 0.0921, 0.8216], ["O", 0.2196, 0.6992, 0.1694], ["O", 0.0512, 0.4573, 0.2199], ["O", 0.5662, 0.9237, 0.6599], ["O", 0.6934, 0.6414, 0.4335], ["Hf", 0.2515, 0.1779, 0.3911], ["O", 0.9233, 0.6183, 0.0915], ["O", 0.8431, 0.4147, 0.6456], ["Hf", 0.4918, 0.5021, 0.973], ["O", 0.8577, 0.3865, 0.0931], ["O", 0.1372, 0.9616, 0.3359], ["O", 0.0268, 0.3532, 0.9359], ["Hf", 0.4397, 0.078, 0.6511], ["O", 0.3502, 0.4964, 0.8444], ["Hf", 0.8544, 0.6989, 0.801], ["O", 0.3548, 0.8833, 0.2899], ["O", 0.0224, 0.1338, 0.8878], ["Hf", 0.7286, 0.2713, 0.6888], ["Ga", 0.2978, 0.4674, 0.4555], ["O", 0.5093, 0.6824, 0.2734], ["Hf", 0.4127, 0.7853, 0.6639], ["O", 0.7942, 0.6455, 0.6336], ["Ga", 0.972, 0.4891, 0.007], ["Hf", 0.0598, 0.7351, 0.067], ["O", 0.5471, 0.1127, 0.1563], ["O", 0.0046, 0.7552, 0.2531], ["Hf", 0.2325, 0.9776, 0.1684], ["O", 0.8828, 0.3176, 0.4117], ["O", 0.9411, 0.8038, 0.9325], ["O", 0.2643, 0.6923, 0.7097], ["O", 0.8959, 0.5438, 0.8657], ["Hf", 0.3968, 0.7342, 0.149], ["O", 0.0308, 0.2656, 0.6645], ["Hf", 0.7055, 0.0254, 0.1182], ["O", 0.5524, 0.6868, 0.6231], ["Hf", 0.7018, 0.7885, 0.5748], ["O", 0.8247, 0.8357, 0.4372], ["Hf", 0.1603, 0.2348, 0.992], ["Hf", 0.6832, 0.8094, 0.301], ["O", 0.341, 0.8868, 0.0623], ["O", 0.4594, 0.4816, 0.4875], ["O", 0.6727, 0.3703, 0.5128], ["O", 0.0896, 0.2406, 0.351], ["Hf", 0.7591, 0.5437, 0.1503], ["Hf", 0.9467, 0.9122, 0.3325], ["O", 0.0065, 0.7409, 0.6934], ["O", 0.7765, 0.2072, 0.226], ["O", 0.2149, 0.2716, 0.8189], ["O", 0.9093, 0.0802, 0.3776], ["O", 0.1828, 0.153, 0.5496], ["Hf", 0.8053, 0.5033, 0.4943], ["O", 0.3501, 0.7072, 0.4883], ["O", 0.57, 0.2324, 0.3416], ["O", 0.8565, 0.0416, 0.0138], ["O", 0.103, 0.5307, 0.7673], ["O", 0.6948, 0.1987, 0.0148], ["O", 0.3232, 0.1086, 0.2429], ["O", 0.6458, 0.9288, 0.9829], ["O", 0.0179, 0.2068, 0.1119], ["O", 0.0214, 0.0246, 0.6043], ["Hf", 0.4944, 0.0313, 0.3049], ["Hf", 0.2231, 0.4977, 0.1596], ["Hf", 0.6151, 0.2834, 0.168], ["O", 0.6946, 0.7577, 0.8475], ["O", 0.816, 0.9159, 0.2151], ["O", 0.1151, 0.7407, 0.4649], ["O", 0.389, 0.5413, 0.1135], ["O", 0.595, 0.1712, 0.586], ["O", 0.7083, 0.7153, 0.1444], ["Ga", 0.9775, 0.8999, 0.6891], ["Hf", 0.7403, 0.1755, 0.4122], ["Hf", 0.2536, 0.8492, 0.4346], ["Hf", 0.5035, 0.3019, 0.4953], ["O", 0.0783, 0.9178, 0.0865], ["O", 0.8113, 0.8813, 0.7019], ["O", 0.4892, 0.6962, 0.9995], ["O", 0.3952, 0.2695, 0.6439], ["O", 0.1322, 0.5572, 0.0106], ["O", 0.4094, 0.8521, 0.8234], ["O", 0.0919, 0.9463, 0.8111], ["O", 0.2131, 0.54, 0.3419], ["O", 0.5056, 0.329, 0.0224], ["O", 0.2327, 0.072, 0.0064], ["O", 0.8609, 0.5405, 0.318], ["Hf", 0.9736, 0.4015, 0.7626], ["Ga", 0.6386, 0.7588, 0.9992], ["Ga", 0.3025, 0.3779, 0.7277], ["Hf", 0.9516, 0.3084, 0.2447], ["O", 0.5743, 0.8282, 0.4432], ["O", 0.2437, 0.3368, 0.1026], ["O", 0.9945, 0.5463, 0.507], ["O", 0.8244, 0.1682, 0.5688], ["O", 0.3403, 0.3242, 0.3919], ["O", 0.2919, 0.0513, 0.7589], ["O", 0.5963, 0.3407, 0.7895], ["Hf", 0.6638, 0.9678, 0.8064], ["Ga", 0.5729, 0.2274, 0.9004], ["O", 0.1907, 0.7558, 0.9291], ["O", 0.5723, 0.8993, 0.1975], ["Ga", 0.9889, 0.9681, 0.9518], ["Hf", 0.1318, 0.121, 0.7292], ["Hf", 0.9937, 0.1843, 0.5046], ["Hf", 0.2692, 0.9182, 0.8948], ["O", 0.8373, 0.3084, 0.8341], ["O", 0.6422, 0.4426, 0.2318], ["O", 0.3341, 0.9214, 0.5742], ["O", 0.6653, 0.0228, 0.3607]]}, "structure_after_r2scan": {"lattice_angstrom": [[11.314, -0.041, -0.201], [-0.041, 11.25, -0.042], [-0.201, -0.042, 11.357]], "sites_fractional": [["O", 0.6578, 0.5503, 0.9914], ["Hf", 0.029, 0.6032, 0.3394], ["O", 0.2318, 0.467, 0.6031], ["Hf", 0.8768, 0.2186, 0.9761], ["Hf", 0.1241, 0.6305, 0.6149], ["O", 0.4108, 0.103, 0.4615], ["O", 0.7528, 0.1094, 0.7906], ["Hf", 0.5149, 0.6385, 0.4447], ["Ga", 0.2207, 0.6116, 0.8599], ["O", 0.524, 0.089, 0.8217], ["O", 0.2238, 0.7076, 0.172], ["O", 0.0505, 0.4598, 0.2187], ["O", 0.5664, 0.9206, 0.6622], ["O", 0.6943, 0.6332, 0.4358], ["Hf", 0.2423, 0.1656, 0.3923], ["O", 0.9235, 0.6219, 0.0905], ["O", 0.842, 0.4113, 0.6444], ["Hf", 0.4859, 0.5079, 0.9804], ["O", 0.8563, 0.3875, 0.0892], ["O", 0.144, 0.973, 0.3407], ["O", 0.0279, 0.354, 0.9383], ["Hf", 0.4385, 0.0764, 0.6529], ["O", 0.3495, 0.4978, 0.8491], ["Hf", 0.8579, 0.6976, 0.8], ["O", 0.3561, 0.8867, 0.2911], ["O", 0.0197, 0.1327, 0.89], ["Hf", 0.7298, 0.2642, 0.688], ["Ga", 0.2937, 0.461, 0.4587], ["O", 0.5131, 0.6835, 0.2767], ["Hf", 0.4181, 0.7827, 0.6646], ["O", 0.7996, 0.6419, 0.634], ["Ga", 0.9725, 0.4894, 0.0103], ["Hf", 0.0609, 0.7382, 0.0683], ["O", 0.5451, 0.1083, 0.1477], ["O", 0.0092, 0.7599, 0.2549], ["Hf", 0.2334, 0.9784, 0.1666], ["O", 0.8839, 0.3225, 0.4132], ["O", 0.9448, 0.806, 0.9305], ["O", 0.2682, 0.692, 0.7109], ["O", 0.8982, 0.5437, 0.8665], ["Hf", 0.4029, 0.7427, 0.1509], ["O", 0.0291, 0.2639, 0.6695], ["Hf", 0.7028, 0.0208, 0.1141], ["O", 0.5568, 0.6835, 0.6228], ["Hf", 0.7067, 0.7845, 0.5755], ["O", 0.8275, 0.8338, 0.4375], ["Hf", 0.1602, 0.2376, 0.9955], ["Hf", 0.6786, 0.8102, 0.3022], ["O", 0.3442, 0.8934, 0.0628], ["O", 0.458, 0.4758, 0.4848], ["O", 0.6729, 0.3589, 0.5], ["O", 0.0857, 0.2427, 0.3546], ["Hf", 0.7604, 0.5445, 0.1474], ["Hf", 0.9445, 0.9144, 0.3359], ["O", 0.0093, 0.74, 0.695], ["O", 0.7728, 0.2137, 0.227], ["O", 0.2163, 0.2724, 0.8243], ["O", 0.9082, 0.0837, 0.3751], ["O", 0.1801, 0.1531, 0.5531], ["Hf", 0.8074, 0.4957, 0.4914], ["O", 0.3563, 0.7089, 0.4884], ["O", 0.5601, 0.2296, 0.3344], ["O", 0.8546, 0.0397, 0.0148], ["O", 0.103, 0.5314, 0.7671], ["O", 0.6931, 0.1983, 0.0133], ["O", 0.321, 0.1136, 0.2407], ["O", 0.6453, 0.919, 0.9829], ["O", 0.0173, 0.21, 0.1138], ["O", 0.0191, 0.0235, 0.6033], ["Hf", 0.4922, 0.0372, 0.3006], ["Hf", 0.2239, 0.5033, 0.164], ["Hf", 0.6097, 0.2798, 0.1628], ["O", 0.6983, 0.7575, 0.8432], ["O", 0.8124, 0.9167, 0.2178], ["O", 0.1176, 0.7432, 0.4681], ["O", 0.3886, 0.5464, 0.119], ["O", 0.5908, 0.1683, 0.5877], ["O", 0.7079, 0.7152, 0.1477], ["Ga", 0.9797, 0.8992, 0.6896], ["Hf", 0.7376, 0.1809, 0.4086], ["Hf", 0.2576, 0.8487, 0.4338], ["Hf", 0.4976, 0.2945, 0.4929], ["O", 0.0754, 0.9214, 0.0898], ["O", 0.8148, 0.8799, 0.7031], ["O", 0.4854, 0.6998, 0.0003], ["O", 0.3924, 0.2674, 0.645], ["O", 0.1319, 0.5606, 0.0138], ["O", 0.4131, 0.8536, 0.8229], ["O", 0.0952, 0.9481, 0.8117], ["O", 0.2125, 0.5431, 0.3462], ["O", 0.5054, 0.3307, 0.0132], ["O", 0.2299, 0.0732, 0.0065], ["O", 0.8591, 0.5394, 0.3129], ["Hf", 0.9732, 0.4017, 0.7651], ["Ga", 0.6424, 0.7432, 0.993], ["Ga", 0.3022, 0.3752, 0.7295], ["Hf", 0.9502, 0.3096, 0.2449], ["O", 0.5801, 0.8249, 0.4463], ["O", 0.2455, 0.3422, 0.1062], ["O", 0.9948, 0.546, 0.5044], ["O", 0.8229, 0.1659, 0.5646], ["O", 0.3299, 0.3166, 0.3957], ["O", 0.2937, 0.054, 0.7608], ["O", 0.5987, 0.3358, 0.7803], ["Hf", 0.6659, 0.9631, 0.8088], ["Ga", 0.5726, 0.2303, 0.895], ["O", 0.1936, 0.7578, 0.9304], ["O", 0.5647, 0.8967, 0.1974], ["Ga", 0.9894, 0.9715, 0.952], ["Hf", 0.1327, 0.1203, 0.7311], ["Hf", 0.9925, 0.1869, 0.5065], ["Hf", 0.2748, 0.9196, 0.8941], ["O", 0.8372, 0.3095, 0.8338], ["O", 0.6363, 0.4449, 0.2151], ["O", 0.3343, 0.9206, 0.5774], ["O", 0.6628, 0.0241, 0.359]]}, "run_times": ["r²SCAN and HSE06 on the channel's crystal in our DFT code (4 atoms): 11 s on 16 vCPUs (Intel Xeon).", "melt, quench and vibrations of the glass with PET-MAD, 6 runs (116 atoms): 2,748 to 3,529 s each on 4 vCPUs (AMD EPYC).", "r²SCAN relaxation of the glass in our DFT code, 6 runs (116 atoms): 183 to 1,103 s each on 16 vCPUs (AMD EPYC).", "levels of the glass in our DFT code, once with HSE06 and twice with dielectric-dependent PBE0, 6 runs (116 atoms): 951 to 1,694 s each on 16 vCPUs (AMD EPYC).", "melt and quench of the insulator on the channel with PET-MAD, 10 runs (293 atoms): 785 to 4,242 s each on 16 vCPUs (AMD EPYC, Intel Xeon).", "r²SCAN relaxation of the stack in our DFT code, 10 runs (383 atoms): 478 to 972 s each on 16 vCPUs (AMD EPYC)."]}